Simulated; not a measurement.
{"formula": "Sc4Ga3", "space_group": "R-3", "property": "altermagnetism and spin splitting", "method": {"name": "r²SCAN", "program": "dft", "known_error": "Its classing of a given order agreed with a second analysis for all 137 antiferromagnets in our tests, so it is as sure as the calculated order and structure."}, "notes": ["The remaining notes are on the crystal's structure and ground state.", "r²SCAN can give a metal moments that are too large, or that the real one lacks, and can choose the wrong order."], "structure": {"cell": {"a": 12.64, "c": 5.907}, "sites": [["Sc", "3a", 0, 0, 0], ["Sc", "3b", 0, 0, 0.5], ["Sc", "18f", 0.0526, 0.2521, 0.1791], ["Ga", "18f", 0.0487, 0.2241, 0.7001]], "relaxed_in": "r²SCAN", "starting_structure": "a calculated one from the Alexandria database"}, "values": {"is_altermagnet": false, "largest_spin_moment_within_a_sphere_μB": 0.53}, "ground_state": {"method": "r²SCAN", "program": "dft", "energy_above_hull_meV_per_atom": 76, "magnetic_order": "antiferromagnetic"}, "notes_on_the_results": {"notes": ["In the calculated order, spins are opposed in all of the Sc1–Sc1 pairs at 5.91 Å and in all at 7.56 Å. An element's sites are numbered as they come in the structure. The real crystal's pattern can be another.", "It isn't an altermagnet, since a translation takes one spin's atoms to the other's, which makes the two spins' bands the same at every k-point. None of the orders that were searched is one."]}}